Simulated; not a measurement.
{"material": "P4/mmm BaNb₇O₉(001) on Fm-3m VN(100)", "family": "joints between two conductors", "design": {"substrate": "VN", "film": "BaNb7O9", "fit": 1}, "method": "One abrupt interface between two stoichiometric slabs in vacuum, at 0 K, with the film strained to the substrate. Indices are on the axes of each space group's standard setting. Each crystal was relaxed beforehand in r²SCAN+rVV10 in VASP. The learned potential PET-MAD ranked its faces and endings, and with D3 chose the arrangement, and but for magnetic metals and some other magnets set the film's thinning and inner displacements and each slab's far face, which DFT holds as they are. r²SCAN+rVV10 in our DFT code (PAW, 480 eV, dipole correction) relaxed up to 6 Å on each side of the interface, and the same atoms of each slab alone, for up to three pairs of endings. The values are those of the pair with the highest work of separation less the cost of its two cuts, which is the potential's less what the bare slabs gain in DFT.", "check_against_measurements": {"summary": "The works were compared with published values for 30 pairs. The 6 pairs of solid elements, whose values rest on estimated surface energies, were 0.27 J/m² off (root mean square), but the 24 of a metal on a carbide, nitride or boride, mostly measured as liquid drops and then raised by 28% (the median by which the solid metals' calculated surface energies exceed their liquids' measured surface tensions), were 1.3 J/m² too high on average, and their differences hardly beat predicting none (1.15 against 1.26 J/m²). The work functions of 41 faces, nearly all of elements, were 0.31 eV off, and 0.11 eV too low on average. Works between other compounds, and the distance, are unchecked. About a fifth of the library was added after this comparison: most of its magnets, ordered alloys and semimetals, every crystal of over 24 atoms, and those with Pr, Nd or a noble gas.", "properties": {"work of separation": {"bar": "missed, with an error in a change of 1.18 J/m², against a bar of 0.45 and 1.44 for predicting no change", "least_change_taken_as_resolved": "1.45 J/m²"}, "contact potential": {"bar": "missed, with an error in a change of 0.41 eV, against a bar of 0.30 and 0.82 for predicting no change", "least_change_taken_as_resolved": "0.45 eV"}}}, "warnings": ["VN is taken to have no magnetic order, and so has no spin here, whether or not r²SCAN would give it a moment.", "Nothing tests how far the two crystals would react in time, or whether this interface could be grown. Other faces, endings or oxygen contents can give very different values."], "substrate": {"formula": "VN", "space_group": "Fm-3m", "lattice_lengths_A": [4.099, 4.099, 4.099], "face": "(100)", "cells_in_the_ending": 1, "outer_planes_before_relaxing": "VN, VN at 2.0 Å", "on_the_relaxed_bare_face": "each element's outermost atom lies at a depth of 0.0 Å for N and 0.3 Å for V", "bare_work_function_eV": 3.82}, "film": {"formula": "BaNb7O9", "space_group": "P4/mmm", "lattice_lengths_A": [4.191, 4.191, 12.408], "face": "(001)", "cells_in_the_ending": 1, "outer_planes_before_relaxing": "NbO₂, Nb₂O at 2.1 Å", "on_the_relaxed_bare_face": "each element's outermost atom lies at a depth of 0.0 Å for O, 0.1 Å for Nb and 10.4 Å for Ba", "note": "The lattice lengths are the unstrained crystal's, and the bare levels the strained film's.", "bare_work_function_eV": 2.79}, "fit": "1 cell of BaNb₇O₉(001) on 2 of VN(100), with [010] along [001], in 16.8 Å² and 41 atoms; the film is strained by −2.2% and −2.2% in the plane and +1.4% along its normal", "values": {"work_of_separation_J_per_m2": 2.04, "shortest_distance_across_A": 2.18, "contact_potential_eV": -1.03}, "standard_errors": {}, "definitions": {"work_of_separation_J_per_m2": "The energy to part the interface into two relaxed slabs, with the film still strained.", "shortest_distance_across_A": "The shortest distance between an atom of the substrate and one of the film.", "contact_potential_eV": "The film's work function less the substrate's, on the bare faces that join."}, "search": ["the learned potential PET-MAD, with D3's dispersion, relaxed 32 placings of 2 pairs of endings, and has a work of separation of 2.02 J/m² for this one", "VN ends, before relaxing and in one cell of its face, in VN, VN at 2.0 Å", "BaNb₇O₉ ends, before relaxing and in one cell of its face, in NbO₂, Nb₂O at 2.1 Å"], "other_endings": ["in the same DFT with BaNb₇O₉ ending in BaO, NbO₂ at 2.0 Å, which ranks 1.13 J/m² behind: contact potential −2.84 eV and work of separation 0.91 J/m², with a bare work function of 0.98 eV for BaNb₇O₉ and O–V nearest across (its joined cell's furthest atom, of V, moved 0.35 Å)"], "bonding": "shortest distance across 2.18 Å (Nb–N, the film's atom first); contacts within 1.17 times their covalent radii and 0.7 Å of both atoms' shortest: Nb–N 6.0 per nm² at 2.18 Å, O–V 11.9 per nm² at 2.24–2.27 Å", "structure": {"cell_A": [[2.899, 2.899, 0.0], [-2.899, 2.899, 0.0], [0.0, 0.0, 36.0]], "symbols": "V N V N V N V N V N V N V N V N V N V N V N V N Ba O O O Nb Nb Nb O Nb O O O Nb Nb Nb O O", "substrate_atoms": 24, "positions_from_the_learned_potential_A": [[1.45, 1.45, 6.77], [0.0, 2.9, 6.53], [0.0, 5.79, 8.58], [-1.45, 4.35, 8.69], [-1.45, 4.35, 10.72], [0.0, 0.0, 10.72], [0.11, 5.63, 12.67], [-1.33, 4.22, 12.76], [-1.44, 4.24, 14.86], [0.08, 5.7, 14.76], [-2.59, 2.79, 16.73], [-1.22, 4.2, 16.83], [-1.45, 1.45, 6.77], [-2.89, 2.9, 6.53], [0.0, 2.9, 8.58], [-1.45, 1.45, 8.69], [1.45, 4.35, 10.72], [0.0, 2.9, 10.72], [0.27, 2.86, 12.66], [-1.26, 1.4, 12.78], [-1.27, 1.48, 14.89], [0.15, 2.89, 14.76], [0.17, 2.64, 16.73], [1.63, 4.14, 16.89], [-1.26, 4.15, 29.4], [1.62, 4.14, 29.47], [0.18, 5.6, 27.49], [0.18, 2.7, 27.49], [1.63, 4.15, 27.39], [0.18, 5.59, 25.37], [0.18, 2.7, 25.37], [-1.27, 4.14, 25.28], [1.63, 4.14, 23.24], [0.18, 5.59, 23.22], [0.17, 2.7, 23.22], [-1.27, 4.14, 21.16], [0.18, 5.59, 21.07], [0.18, 2.7, 21.07], [1.62, 4.15, 19.1], [-2.7, 2.72, 18.96], [0.18, 2.7, 18.96]], "relaxed_positions_A": [[1.45, 1.45, 6.77], [0.0, 2.9, 6.53], [0.0, 5.79, 8.58], [-1.45, 4.35, 8.69], [-1.45, 4.35, 10.72], [0.0, 0.0, 10.72], [0.02, 5.82, 12.72], [-1.4, 4.33, 12.76], [-1.32, 4.36, 14.89], [-0.01, 5.89, 14.77], [-2.84, 2.76, 16.73], [-1.43, 4.31, 16.88], [-1.45, 1.45, 6.77], [-2.89, 2.9, 6.53], [0.0, 2.9, 8.58], [-1.45, 1.45, 8.69], [1.45, 4.35, 10.72], [0.0, 2.9, 10.72], [0.01, 2.79, 12.69], [-1.48, 1.42, 12.79], [-1.6, 1.46, 14.9], [-0.01, 2.82, 14.77], [0.06, 2.93, 16.75], [1.54, 4.3, 16.95], [-1.38, 4.31, 29.42], [1.51, 4.3, 29.49], [0.07, 5.76, 27.51], [0.07, 2.86, 27.51], [1.52, 4.31, 27.41], [0.07, 5.75, 25.39], [0.07, 2.86, 25.39], [-1.38, 4.3, 25.3], [1.52, 4.3, 23.24], [0.07, 5.75, 23.24], [0.07, 2.85, 23.24], [-1.37, 4.3, 21.2], [0.07, 5.76, 21.08], [0.07, 2.85, 21.08], [1.53, 4.3, 19.13], [-2.83, 2.84, 18.99], [0.06, 2.87, 18.99]], "largest_force_eV_per_A": 0.064}, "run_times": ["structure search with the learned potential PET-MAD and D3 (41 atoms): 140 s on 16 vCPUs (Intel Xeon).", "r²SCAN+rVV10 relaxation of a slab in our DFT code, 6 runs (17 to 41 atoms): 35 to 199 s each on 16 vCPUs (Intel Xeon).", "r²SCAN+rVV10 single point of a slab in our DFT code, 5 runs (17 to 41 atoms): 18 to 75 s each on 16 vCPUs (Intel Xeon)."]}